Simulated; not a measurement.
{"formula": "Sr3Rh8B6", "space_group": "Fmmm", "property": "plasma frequency and Fermi velocity", "method": {"name": "r²SCAN", "program": "The DFT code and BoltzTraP2 26.3.1", "known_error": "In our tests on 28 metals, its plasma frequencies missed the measured ones by 13% in the median and were mostly too high, most of all in the magnets Fe and FeSn, at 1.7 and 2.6 times the measured."}, "notes": ["BoltzTraP2 interpolated the bands from 1066 irreducible k-points. The sums over the Fermi surface are at 300 K, without spin–orbit coupling. The plasma frequency is Drude's, unscreened. All electrons are taken to have one mean free path λ, which isn't calculated. Correlations that make electrons heavier are left out."], "values": {"plasma_frequency_eV": 3.27, "rms_fermi_velocity_1e5_m_per_s": 4.6, "resistivity_times_mean_free_path_1e-16_ohm_m2": 22.2, "lowest_plasma_frequency_eV": 3.12, "highest_plasma_frequency_eV": 3.43, "resistivity_times_mean_free_path_along_best_axis_1e-16_ohm_m2": 20.9, "resistivity_times_mean_free_path_along_worst_axis_1e-16_ohm_m2": 24.1}, "structure": {"cell": {"a": 5.578, "b": 9.961, "c": 17.099}, "sites": [["Sr", "4a", 0, 0, 0], ["Sr", "8i", 0, 0, 0.1833], ["Rh", "8f", 0.25, 0.25, 0.25], ["Rh", "8i", 0, 0, 0.4132], ["Rh", "16j", 0.25, 0.25, 0.0842], ["B", "8h", 0, 0.3358, 0], ["B", "16m", 0, 0.1655, 0.331]], "relaxed_in": "r²SCAN", "starting_structure": "a measured one from the Crystallography Open Database"}, "ground_state": {"method": "r²SCAN", "program": "dft", "energy_above_hull_meV_per_atom": 0, "magnetic_order": "none"}, "notes_on_the_results": {"notes": ["The plasma frequency is 3.43 eV along a, 3.25 along b and 3.12 along c, with a root mean square of 3.27.", "The resistivity times λ is 20.9 × 10⁻¹⁶ Ω m² along a, 21.9 along c and 24.1 along b, with a harmonic mean of 22.2."]}, "run_times": {"this_property": ["r²SCAN single point with band energies, 8 runs (17 atoms, 192 k-points): from 13 s (bands at 70 k-points) to 42 s (bands at 320 k-points) on 16 vCPUs, summing to 4.2 min.", "BoltzTraP2, band interpolation and Boltzmann transport, 4 runs (17 atoms): from 3 s (5 bands, 70 irreducible k-points) to 7 s (5 bands, 1,066 irreducible k-points) on 4 vCPUs (AMD EPYC), summing to 17 s.", "Together these used 68 vCPU-minutes."]}}